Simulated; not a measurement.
{"formula": "ErRuSi", "space_group": "Pnma", "property": "surface energy and work function", "of": {"face": "(0 0 1)", "termination": "Er, with Si at 0.57 Å beneath it as cut"}, "method": {"name": "r²SCAN on a slab", "program": "our DFT code", "known_error": "In our r²SCAN tests, work functions were 0.2 eV too low on average and up to 0.7 (37 faces of 16 crystals), and five elements' mean surface energies within 21% of measurement; compounds' are untested."}, "notes": ["The surface stress is rough: in our test on one face of a metal, it went from 0.8 to 1.9 N/m with the mesh and the thickness.", "The cut breaks 20.2 Er–Ru (2.90 to 2.92 Å), 20.2 Er–Si (2.97 to 3.20 Å), 6.7 Er–Er (3.57 Å) and 6.7 Ru–Si (2.53 Å) bonds per nm², for the two new faces together.", "The slab is bare and stoichiometric. A learned potential (PET-OMat) chose its cut and starting positions, from which r²SCAN relaxed it. A reconstruction may have been missed, and no other thickness was tried.", "The remaining notes are on the crystal's structure and ground state.", "Er is calculated as trivalent, with its 4f electrons held in the core, so their moment and levels are left out. Its PAW file is pslibrary's, regenerated with an added f projector that was set by agreement with VASP."], "caution": "The crystal's structure or ground state is in some doubt; see the notes after the results.", "values": {"surface_energy_J_per_m2": 1.76, "work_function_eV": 2.83, "tensile_surface_stress_averaged_over_directions_N_per_m": 2.7, "outer_atoms_move_out_from_slab_middle_A": {"Er": -0.07}}, "structure": {"cell": {"a": 6.917, "b": 4.292, "c": 7.029}, "sites": [["Er", "4c", 0.0138, 0.25, 0.1878], ["Ru", "4c", 0.3465, 0.25, 0.934], ["Si", "4c", 0.1962, 0.25, 0.6064]], "relaxed_in": "r²SCAN", "starting_structure": "a calculated one from the Materials Project", "slab": {"atoms": 24, "thickness_A": 14.1, "surface_cell": {"a": 4.29, "b": 6.92, "gamma": 90.0}}}, "ground_state": {"method": "r²SCAN", "program": "our DFT code", "energy_above_hull_meV_per_atom": 0, "magnetic_order_without_4f_moments": "none"}, "notes_on_the_results": {"notes": ["The remaining notes are on the crystal's structure and ground state.", "Learned potentials relaxed some other structures of this formula and put them higher, and DFT didn't calculate them, so one may still be lower."]}, "run_times": {"this_property": ["The learned potential PET-OMat, first guess at the structure, which DFT may not use (12 atoms): 6 s on 4 vCPUs (Intel Xeon).", "The learned potential PET-OMat, screening and relaxations of candidate slabs, 3 runs (at most 112 atoms): from 39 s (1 face) to 3.3 min (14 faces) on 16 vCPUs (AMD EPYC), summing to 4.7 min.", "Our DFT code, r²SCAN relaxation in a fixed cell, 3 runs (cell with vacuum): from 28 s (24 atoms, 54 k-points, 6 steps) to 49 s (36 atoms, 36 k-points, 6 steps) on 16 vCPUs (AMD EPYC), summing to 2.0 min.", "Our DFT code, r²SCAN single point, 6 runs: from 17 s (12 atoms, 1,040 k-points) to 55 s (36 atoms, 78 k-points, cell with vacuum) on 16 vCPUs (AMD EPYC), summing to 3.0 min.", "Together these used 2.6 vCPU-hours.", "These runs were for 3 cuts of its faces together."]}}